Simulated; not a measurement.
{"formula": "BiTeI", "space_group": "P2_1/m", "property": "point defect", "of": {"defect": "Te vacancy"}, "method": {"name": "r²SCAN+rVV10 supercell at one k-point, searched from several starting structures in PBEsol, corrected for its size, and set against HSE06's band edges", "program": "VASP 6.6.1, with our DFT code for the band edges and the permittivity, and pydefect 0.10.1 for the correction", "known_error": "Seven anion vacancies' levels were 0.6 eV from measured ones on average; formation energies were 0.5 eV off for Schottky and Frenkel pairs, nearly all in halides, and a like calculation of neutral oxygen vacancies was 0.8 eV off."}, "notes": ["Charges from +2 to −2 were calculated, in a supercell of 48 atoms whose images lie 13.5 Å apart. There, at one mean-value k-point, away from Γ, VASP relaxed 14 defect structures with PBEsol, and then, with r²SCAN+rVV10, the best at each charge that the defect held. A relaxation stops, often at its first step in the second functional, once it is predicted to gain under 4 meV more in the first or 8 meV in the second, and that gain is counted. One that runs out of steps may have up to 50 meV left. The size correction (after Kumagai and Oba) uses a static permittivity of 8 to 36 by axis.", "Only the nearest neighbours are listed, so longer bonds may be left out.", "The remaining notes are on the crystal's structure and ground state.", "Without spin–orbit coupling, the gap in r²SCAN+rVV10 of a compound of Pb, Bi or Po can be far wider than the real one, as it is in PbTe and Bi₂Te₃.", "With spin–orbit coupling a gap in r²SCAN+rVV10 is usually too narrow, so it needn't be nearer the real one than the gap without."], "caution": "Some of these results are doubtful; see the notes after them.", "structure": {"cell": {"a": 6.97, "b": 4.36, "c": 7.677, "beta": 90.81}, "sites": [["Bi", "2e", 0.0129, 0.25, 0.2288], ["Te", "2e", 0.7359, 0.25, 0.9208], ["I", "2e", 0.273, 0.25, 0.5887]], "relaxed_in": "r²SCAN+rVV10", "starting_structure": "a calculated one from the Alexandria database"}, "values": {"host_band_gap_eV": 1.73, "stable_charges": [2, 0, -2], "further_charges_may_be_stable": true, "transition_levels": [{"charges": "+2/0", "above_valence_band_eV": 0.48, "below_conduction_band_eV": 1.25}, {"charges": "0/-2", "above_valence_band_eV": 1.25, "below_conduction_band_eV": 0.48}], "formation_energy_with_fermi_level_at_valence_band_top_eV": {"+2": 0.19, "+1": 0.77, "0": 1.16, "-1": 2.56, "-2": 3.65}, "formation_energy_with_fermi_level_in_mid_gap_eV": 1.16, "growth_for_these_energies": {"chemical_potentials_from_elements_at_0_K_eV": {"Te": -0.42}, "in_equilibrium_with": ["solid Bi₂Te₃ from the Materials Project", "solid Bi₄Te₃ from the Materials Project"]}, "capture_of_a_carrier": {"charge_before": -2, "captures": "hole", "zero_phonon_line_eV": 1.09, "relaxation_energy_eV": 0.53, "mean_phonon_energy_meV": 5, "huang_rhys_factor": 99.5, "classical_barrier_to_nonradiative_capture_eV": 0.15, "emission_peak_if_radiative_eV": 0.56, "emission_width_at_300_K_eV": 0.39}}, "ground_state": {"method": "r²SCAN+rVV10", "program": "our DFT code", "energy_above_hull_meV_per_atom": 10, "magnetic_order": "none"}, "notes_on_the_results": {"notes": ["Aligned by the mean electrostatic potential, HSE06's valence-band top lies 0.19 eV below r²SCAN+rVV10's, and its conduction-band bottom 0.07 eV above r²SCAN+rVV10's, whose gap is 1.46 eV with the supercell's settings. These values leave out spin–orbit coupling, which narrows the ground state's gap by 1.02 eV. Unless it is said below, a deep level stays put while those edges move, so its depth changes by that edge's shift.", "The level (+2/0) takes more than one electron at once, but there the charge +1 lies 0.10 eV higher, so near that a negative U isn't shown. The level (0/−2) takes more than one electron at once (negative U), and there the charge −1 lies 0.16 eV higher.", "At a charge of +2, its 3 nearest Bi (at first 3.03 Å away) move about 0.3 Å outwards. At a charge of 0, its 3 nearest Bi (at first 3.03 Å away) move by up to 0.4 Å inwards. At a charge of −2, one Bi atom nearby moves 2.2 Å towards the site, and then has 1 Te at 2.94 Å and 2 Bi at 3.02 to 3.11 Å.", "By these energies the crystal can't form from I₂ at 1000 K and 1 bar (−1.06 eV for I), so the growth that needs the least of that gas is taken, whether or not it is the best.", "At a charge of −2 the defect can capture a hole from the valence-band top, which frees 1.09 eV. The atoms then move, by 26.6 amu^½ Å in mass-weighted distance, and give 0.53 eV to phonons, so the emission peaks at 0.56 eV. Of that relaxation, 0.08 eV is the correction for the cell's size, mostly for the ions' polarisation beyond it. The motion and its forces are only those within the cell. By the forces that set off that motion, the phonons' mean energy is 5 meV, and so the Huang–Rhys factor is 100. That makes the band 0.13 eV wide at half its height in the cold, and 0.39 eV at 300 K. The two states' parabolas cross 0.15 eV up, which is the classical barrier to capture without light. Any error in HSE06's gap passes into these energies. This capture is at the level (−1/−2), 1.09 eV above the valence-band top and 0.64 eV below the conduction-band bottom. That isn't among the levels above, since the state at a charge of −1 misses being stable by 0.16 eV where it comes nearest. In that state, with one unpaired electron and 58% of the atoms' spin on two Bi, its 3 nearest Bi (at first 3.03 Å away) move by 0.1 to 0.7 Å inwards. Stiff modes rule the phonons' mean energy, so the Huang–Rhys factor is a lower bound. In our tests in GaN, this method's emission peaks were 0.15 to 0.9 eV too low.", "With the Fermi level at the valence-band top, I on Te's site and a distant vacancy of I together cost 0.8 eV less, so there this vacancy may turn into such a pair. With the Fermi level at the conduction-band bottom, Bi on Te's site and a distant vacancy of Bi together cost 0.6 eV less, so there this vacancy may turn into such a pair.", "The remaining notes are on the crystal's structure and ground state.", "The crystal lies 10 meV per atom above another structure of this formula, one from the Materials Project in space group P3m1."]}, "run_times": {"this_property": ["Our DFT code, r²SCAN single point, 2 runs (6 atoms): 10 s (48 k-points) and 14 s (168 k-points) on 4 vCPUs (Intel Xeon).", "Our DFT code, r²SCAN single point with band energies, 4 runs (6 atoms): from 11 s (105 k-points, bands at 4 k-points) to 26 s (48 k-points, bands at 95 k-points) on 4 vCPUs (Intel Xeon), summing to 65 s.", "Our DFT code, HSE06 single point with band energies (6 atoms, 48 k-points, bands at 5 k-points): 60 s on 16 vCPUs (AMD EPYC).", "Our DFT code, r²SCAN DFPT Γ-point phonons, permittivity and Born charges with their ground state (6 atoms, 72 k-points, 270-point k-mesh for the density and further k-points of its own for the field's response): 55 s on 16 vCPUs (AMD EPYC).", "pydefect, finite-size charge corrections, 16 runs: 2 to 3 s each on 4 vCPUs, summing to 35 s.", "Its runs, timed or not, include those on the perfect crystal, and any on an element, but not those behind its hull of competing phases."]}}